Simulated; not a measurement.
{"material": "amorphous ScTaO₄ on Si", "family": "amorphous insulators on silicon, germanium and other cubic channels", "design": {"channel": "Si", "host": "Sc", "guest": "Ta", "share": 0.5, "nitrogen": 0}, "what": "one periodic stack of amorphous ScTaO₄ and Si(001), with two interfaces", "formula": "Sc19Ta19O92Si88", "method": "A stack is periodic, with two abrupt interfaces on Si(001), and has no native oxide, interlayer, hydrogen or fixed charge. The insulator has just enough extra anions to take the electrons of the faces' cut bonds. The insulator was melted and quenched between the faces by the learned potential PET-MAD, with every mass set to 25 u, under restraints that keep the channel whole, its back bonds free of anions, the anions apart and the film unpolarised. Then r²SCAN relaxed it for up to about eight steps at one k-point, with the channel's inner planes held, and lined up the two sides by the potentials at their atoms. The insulator's edges are medians over 6 cells of the glass alone, which PET-MAD quenched and r²SCAN relaxed. They are from PBE0 with 1/ε∞ of exact exchange, in one snapshot of PET-MAD's zero-point and 300 K vibrations. The channel's edges are HSE06's at r²SCAN's lattice, with the valence edge raised as spin–orbit coupling raises r²SCAN's. The code is our DFT code, but for the channel's lattice and spin–orbit shift and the glass's ε∞, which are VASP's.", "check_against_measurements": {"summary": "This method failed its check, against internal photoemission from one group on 12 channels and photoemission from seven groups on silicon. Between channels, a change in the insulator's conduction edge over the channel's valence edge was 0.68 eV off (root mean square), where 0.5 was allowed and predicting no change gives 0.70. A change of insulator was 0.69 eV off for electrons, against 0.64, and 0.87 for holes, against 0.92. Without silica, both were about twice as far off as predicting no change. Against internal photoemission, the conduction edges of insulators other than silica lay 0.5 eV too low on silicon, on average, and 0.5 eV too high on germanium. Barriers for holes were 0.7 eV too high on average, and Al₂O₃'s and HfO₂'s on silicon 0.9 to 2.3 eV too high. Nine of the alloy channels weren't compared, SiGe among them. The channel's gap, which the barrier for electrons subtracts, is unchecked, as are the density, the permittivity and the bonds.", "properties": {}}, "caveats": ["The potential feels no long-range field, and it sets where the ions near the interface end up, and so the interface's dipole. Melting eight pairs again in r²SCAN moved their mean barriers by up to 0.7 eV, and the standard errors leave that out.", "A stack has a gap if r²SCAN gives it over 0.3 eV at its one k-point. The others are averaged in, and the mean is unsound if they are the majority.", "By our own rule, a cell is partly crystallised if its cations' strongest Bragg peak is over half a perfect crystal's. Glassy ones have 0.15 to 0.4 of it, and some lie between.", "The hybrid's gaps of these glasses can miss those of real films by about 2 eV either way. Silica's is 9.9 eV against a measured 8.9 (Afanas'ev and Stesmans, 2000)."], "against_photoemission": "This very pair wasn't compared. In the check's LaScO₃ on Si, the insulator's conduction edge over the channel's valence edge is 0.18 eV below one group's measured value, and the barrier for holes is within 0.1 eV of what follows from that group's gap of the insulator. In the check's Sc₂O₃ on Si, the insulator's conduction edge over the channel's valence edge is 0.33 eV below one group's measured value, and the barrier for holes is 0.51 eV above what follows from that group's gap of the insulator. In the check's Ta₂O₅ on Si, the barrier for holes is 0.53 eV above one group's measured value. This design may miss by another amount.", "this_stack": {"electron_barrier_ev": 1.204, "hole_barrier_ev": 3.433, "r2scan_gap_at_one_k_point_ev": 1.252}, "mean_of_all_stacks": {"electron_barrier_ev": 0.78, "hole_barrier_ev": 3.846, "percent_with_a_gap": 80.0}, "partly_crystallised": false, "strongest_bragg_peak_of_the_cations": 0.275, "mean_atom_of_the_channel_faces": {"bonds_to_insulator_anions": 2.0, "bonds_to_insulator_cations": 0.0, "bonds_along_the_face": 0.0, "share_with_under_four_bonds": 0.0}, "largest_force_left_ev_angstrom": 0.073, "quench_ps": 13.8, "structure_from_learned_potential": {"lattice_angstrom": [[10.88, 0.0, 0.0], [0.0, 10.88, 0.0], [0.0, 0.0, 31.526]], "sites_fractional": [["Si", 0.9674, 0.9999, 0.4347], ["Si", 0.2624, 0.263, 0.4268], ["Si", 0.035, 0.4966, 0.4341], ["Si", 0.2267, 0.7171, 0.4311], ["Si", 0.5072, 0.0133, 0.4349], ["Si", 0.7151, 0.2204, 0.431], ["Si", 0.4655, 0.4669, 0.4264], ["Si", 0.7785, 0.7701, 0.4348], ["Si", 0.1277, 0.3715, 0.3835], ["Si", 0.3733, 0.1173, 0.388], ["Si", 0.1179, 0.877, 0.3938], ["Si", 0.3676, 0.6194, 0.3861], ["Si", 0.6189, 0.3677, 0.3875], ["Si", 0.8629, 0.125, 0.3871], ["Si", 0.6236, 0.8698, 0.3927], ["Si", 0.8806, 0.6163, 0.394], ["Si", 0.9947, 0.2465, 0.3449], ["Si", 0.2442, 0.9939, 0.3467], ["Si", 0.9985, 0.7481, 0.3478], ["Si", 0.2485, 0.4983, 0.342], ["Si", 0.4957, 0.2447, 0.3442], ["Si", 0.7433, 0.994, 0.3454], ["Si", 0.4998, 0.7486, 0.3468], ["Si", 0.7503, 0.4993, 0.3478], ["Si", 0.125, 0.125, 0.302], ["Si", 0.375, 0.375, 0.302], ["Si", 0.125, 0.625, 0.302], ["Si", 0.375, 0.875, 0.302], ["Si", 0.625, 0.125, 0.302], ["Si", 0.875, 0.375, 0.302], ["Si", 0.625, 0.625, 0.302], ["Si", 0.875, 0.875, 0.302], ["Si", 0.0, 0.0, 0.2588], ["Si", 0.25, 0.25, 0.2588], ["Si", 0.0, 0.5, 0.2588], ["Si", 0.25, 0.75, 0.2588], ["Si", 0.5, 0.0, 0.2588], ["Si", 0.75, 0.25, 0.2588], ["Si", 0.5, 0.5, 0.2588], ["Si", 0.75, 0.75, 0.2588], ["Si", 0.125, 0.375, 0.2157], ["Si", 0.375, 0.125, 0.2157], ["Si", 0.125, 0.875, 0.2157], ["Si", 0.375, 0.625, 0.2157], ["Si", 0.625, 0.375, 0.2157], ["Si", 0.875, 0.125, 0.2157], ["Si", 0.625, 0.875, 0.2157], ["Si", 0.875, 0.625, 0.2157], ["Si", 0.0, 0.25, 0.1726], ["Si", 0.25, 0.0, 0.1726], ["Si", 0.0, 0.75, 0.1726], ["Si", 0.25, 0.5, 0.1726], ["Si", 0.5, 0.25, 0.1726], ["Si", 0.75, 0.0, 0.1726], ["Si", 0.5, 0.75, 0.1726], ["Si", 0.75, 0.5, 0.1726], ["Si", 0.125, 0.125, 0.1294], ["Si", 0.375, 0.375, 0.1294], ["Si", 0.125, 0.625, 0.1294], ["Si", 0.375, 0.875, 0.1294], ["Si", 0.625, 0.125, 0.1294], ["Si", 0.875, 0.375, 0.1294], ["Si", 0.625, 0.625, 0.1294], ["Si", 0.875, 0.875, 0.1294], ["Si", 0.9987, 0.0039, 0.0849], ["Si", 0.2446, 0.2497, 0.0856], ["Si", 0.0024, 0.4995, 0.0847], ["Si", 0.2492, 0.7473, 0.087], ["Si", 0.5023, 0.001, 0.0859], ["Si", 0.7529, 0.2471, 0.0859], ["Si", 0.5037, 0.5015, 0.086], ["Si", 0.7447, 0.7529, 0.0847], ["Si", 0.1235, 0.3722, 0.0387], ["Si", 0.3741, 0.125, 0.0445], ["Si", 0.1217, 0.8688, 0.0446], ["Si", 0.3773, 0.6287, 0.0433], ["Si", 0.6308, 0.3737, 0.044], ["Si", 0.8734, 0.1275, 0.0389], ["Si", 0.625, 0.8837, 0.0389], ["Si", 0.8721, 0.6252, 0.0433], ["Si", 0.9648, 0.28, 0.9942], ["Si", 0.259, 0.9834, 0.0046], ["Si", 0.978, 0.7661, 0.0003], ["Si", 0.2884, 0.4705, 0.0028], ["Si", 0.4925, 0.26, 0.0028], ["Si", 0.7767, 0.981, 0.9931], ["Si", 0.4686, 0.783, 0.9998], ["Si", 0.7559, 0.495, 0.999], ["O", 0.749, 0.0283, 0.9457], ["O", 0.4058, 0.3082, 0.8044], ["O", 0.2053, 0.9508, 0.6374], ["O", 0.7735, 0.2734, 0.4739], ["O", 0.8041, 0.7339, 0.696], ["O", 0.7739, 0.254, 0.6766], ["Sc", 0.2466, 0.4146, 0.5901], ["O", 0.2295, 0.2575, 0.6304], ["O", 0.5183, 0.1966, 0.7248], ["O", 0.1729, 0.0815, 0.8038], ["Sc", 0.1682, 0.7235, 0.6054], ["O", 0.3028, 0.4623, 0.6493], ["O", 0.0222, 0.3983, 0.4742], ["O", 0.602, 0.927, 0.729], ["O", 0.843, 0.471, 0.7307], ["O", 0.0559, 0.4257, 0.9045], ["O", 0.5318, 0.1527, 0.6305], ["O", 0.5186, 0.9854, 0.9061], ["O", 0.9174, 0.4668, 0.6503], ["Sc", 0.5332, 0.3913, 0.848], ["O", 0.365, 0.3645, 0.4435], ["O", 0.503, 0.2193, 0.8734], ["O", 0.1814, 0.2108, 0.4665], ["O", 0.6326, 0.3951, 0.5499], ["Ta", 0.0226, 0.6087, 0.9054], ["O", 0.5752, 0.7155, 0.6438], ["O", 0.3567, 0.8827, 0.9815], ["Sc", 0.8965, 0.7301, 0.8052], ["O", 0.9832, 0.2332, 0.9437], ["Ta", 0.6312, 0.6629, 0.9102], ["O", 0.311, 0.7814, 0.5561], ["Sc", 0.4751, 0.3822, 0.7555], ["O", 0.5469, 0.6884, 0.7223], ["O", 0.1791, 0.0456, 0.9671], ["Ta", 0.878, 0.3522, 0.9051], ["O", 0.8449, 0.6127, 0.564], ["O", 0.2557, 0.2315, 0.7269], ["O", 0.8692, 0.5424, 0.8095], ["O", 0.0912, 0.4735, 0.7088], ["O", 0.2752, 0.0465, 0.8878], ["Sc", 0.593, 0.2759, 0.6738], ["O", 0.3433, 0.9599, 0.7105], ["O", 0.0276, 0.7027, 0.9563], ["O", 0.3161, 0.4753, 0.7282], ["O", 0.2705, 0.7222, 0.7207], ["O", 0.878, 0.8816, 0.4468], ["Ta", 0.2112, 0.3459, 0.6863], ["O", 0.2926, 0.0363, 0.5506], ["Sc", 0.3904, 0.8665, 0.9082], ["Sc", 0.749, 0.7393, 0.5388], ["Sc", 0.4587, 0.7617, 0.5952], ["O", 0.1345, 0.9074, 0.4974], ["O", 0.0587, 0.846, 0.5757], ["Sc", 0.9473, 0.6206, 0.6942], ["O", 0.9833, 0.7076, 0.862], ["O", 0.118, 0.5477, 0.5889], ["Ta", 0.1914, 0.8734, 0.69], ["O", 0.6675, 0.3585, 0.7922], ["Sc", 0.101, 0.1399, 0.7513], ["O", 0.8809, 0.8727, 0.9858], ["Ta", 0.3029, 0.9012, 0.5127], ["Ta", 0.8353, 0.388, 0.7924], ["Ta", 0.0562, 0.2525, 0.5082], ["Sc", 0.4144, 0.5866, 0.681], ["O", 0.6851, 0.5734, 0.9632], ["O", 0.2313, 0.2803, 0.9465], ["O", 0.6335, 0.5278, 0.8751], ["Sc", 0.1218, 0.945, 0.8452], ["O", 0.0375, 0.1046, 0.5594], ["Ta", 0.4701, 0.0346, 0.7409], ["O", 0.3808, 0.4784, 0.5532], ["Sc", 0.1951, 0.0991, 0.5977], ["Ta", 0.5564, 0.6919, 0.7829], ["Ta", 0.1818, 0.5959, 0.7476], ["O", 0.8364, 0.8996, 0.5377], ["Ta", 0.6302, 0.0351, 0.6057], ["O", 0.1886, 0.5907, 0.8862], ["O", 0.0256, 0.0388, 0.8915], ["O", 0.6126, 0.1172, 0.4465], ["O", 0.73, 0.0704, 0.8657], ["O", 0.0213, 0.674, 0.7517], ["O", 0.9785, 0.0806, 0.4809], ["O", 0.2458, 0.519, 0.9571], ["O", 0.0535, 0.2506, 0.6834], ["O", 0.1284, 0.61, 0.4473], ["O", 0.8609, 0.5254, 0.9067], ["O", 0.09, 0.9736, 0.7204], ["Sc", 0.3296, 0.6597, 0.8474], ["O", 0.5481, 0.1878, 0.9632], ["O", 0.4846, 0.7209, 0.8786], ["O", 0.7295, 0.7118, 0.4784], ["O", 0.9247, 0.3288, 0.5481], ["O", 0.2524, 0.8196, 0.8658], ["O", 0.5237, 0.5195, 0.4713], ["O", 0.8634, 0.3928, 0.9801], ["O", 0.7298, 0.1217, 0.5694], ["O", 0.9442, 0.9037, 0.8256], ["O", 0.7254, 0.2861, 0.9125], ["O", 0.4367, 0.9712, 0.4785], ["Ta", 0.616, 0.1251, 0.9076], ["O", 0.3317, 0.7079, 0.6367], ["Sc", 0.9435, 0.486, 0.5858], ["O", 0.3091, 0.7651, 0.47], ["Ta", 0.238, 0.4155, 0.9052], ["O", 0.4221, 0.7754, 0.7987], ["O", 0.2185, 0.5809, 0.8023], ["O", 0.0817, 0.7414, 0.6657], ["O", 0.5704, 0.6671, 0.5527], ["O", 0.5315, 0.435, 0.691], ["Ta", 0.9068, 0.3421, 0.6959], ["Sc", 0.3412, 0.1641, 0.8361], ["Sc", 0.8454, 0.9473, 0.8814], ["O", 0.7006, 0.938, 0.6492], ["O", 0.3802, 0.4652, 0.8758], ["O", 0.405, 0.3794, 0.9934], ["O", 0.7127, 0.7492, 0.7967], ["O", 0.174, 0.297, 0.5461], ["O", 0.5414, 0.9182, 0.5768], ["O", 0.5055, 0.5331, 0.7966], ["Sc", 0.7577, 0.2698, 0.5347], ["O", 0.5114, 0.7434, 0.953], ["O", 0.9418, 0.2711, 0.7563], ["Ta", 0.5285, 0.514, 0.5302], ["O", 0.7463, 0.7796, 0.8957], ["Ta", 0.1563, 0.142, 0.9164], ["Ta", 0.6545, 0.8018, 0.6871], ["Ta", 0.9987, 0.9492, 0.5352], ["O", 0.4359, 0.0441, 0.7961], ["O", 0.8883, 0.3178, 0.8465], ["O", 0.203, 0.2651, 0.8695]]}, "structure_after_r2scan": {"lattice_angstrom": [[10.88, 0.0, 0.0], [0.0, 10.88, 0.0], [0.0, 0.0, 31.526]], "sites_fractional": [["Si", 0.9707, 0.0019, 0.4331], ["Si", 0.2682, 0.2707, 0.4265], ["Si", 0.0384, 0.505, 0.4323], ["Si", 0.229, 0.7221, 0.4302], ["Si", 0.5133, 0.0182, 0.4333], ["Si", 0.7193, 0.224, 0.4316], ["Si", 0.4688, 0.4747, 0.4278], ["Si", 0.7823, 0.773, 0.4339], ["Si", 0.13, 0.3751, 0.3834], ["Si", 0.3755, 0.1213, 0.3884], ["Si", 0.1208, 0.8807, 0.3934], ["Si", 0.3702, 0.6233, 0.3862], ["Si", 0.6216, 0.3731, 0.3893], ["Si", 0.8647, 0.1287, 0.3871], ["Si", 0.6264, 0.8718, 0.3925], ["Si", 0.8822, 0.6195, 0.3935], ["Si", 0.997, 0.2487, 0.3447], ["Si", 0.247, 0.9968, 0.3465], ["Si", 0.0008, 0.7502, 0.3474], ["Si", 0.2517, 0.5009, 0.3419], ["Si", 0.499, 0.2488, 0.3448], ["Si", 0.7454, 0.9963, 0.3451], ["Si", 0.5019, 0.7508, 0.3464], ["Si", 0.7519, 0.5008, 0.3475], ["Si", 0.125, 0.125, 0.302], ["Si", 0.375, 0.375, 0.302], ["Si", 0.125, 0.625, 0.302], ["Si", 0.375, 0.875, 0.302], ["Si", 0.625, 0.125, 0.302], ["Si", 0.875, 0.375, 0.302], ["Si", 0.625, 0.625, 0.302], ["Si", 0.875, 0.875, 0.302], ["Si", 0.0, 0.0, 0.2588], ["Si", 0.25, 0.25, 0.2588], ["Si", 0.0, 0.5, 0.2588], ["Si", 0.25, 0.75, 0.2588], ["Si", 0.5, 0.0, 0.2588], ["Si", 0.75, 0.25, 0.2588], ["Si", 0.5, 0.5, 0.2588], ["Si", 0.75, 0.75, 0.2588], ["Si", 0.125, 0.375, 0.2157], ["Si", 0.375, 0.125, 0.2157], ["Si", 0.125, 0.875, 0.2157], ["Si", 0.375, 0.625, 0.2157], ["Si", 0.625, 0.375, 0.2157], ["Si", 0.875, 0.125, 0.2157], ["Si", 0.625, 0.875, 0.2157], ["Si", 0.875, 0.625, 0.2157], ["Si", 0.0, 0.25, 0.1726], ["Si", 0.25, 0.0, 0.1726], ["Si", 0.0, 0.75, 0.1726], ["Si", 0.25, 0.5, 0.1726], ["Si", 0.5, 0.25, 0.1726], ["Si", 0.75, 0.0, 0.1726], ["Si", 0.5, 0.75, 0.1726], ["Si", 0.75, 0.5, 0.1726], ["Si", 0.125, 0.125, 0.1294], ["Si", 0.375, 0.375, 0.1294], ["Si", 0.125, 0.625, 0.1294], ["Si", 0.375, 0.875, 0.1294], ["Si", 0.625, 0.125, 0.1294], ["Si", 0.875, 0.375, 0.1294], ["Si", 0.625, 0.625, 0.1294], ["Si", 0.875, 0.875, 0.1294], ["Si", 0.002, 0.0019, 0.085], ["Si", 0.2445, 0.2498, 0.0847], ["Si", 0.999, 0.5008, 0.0839], ["Si", 0.2487, 0.7483, 0.0867], ["Si", 0.4997, 0.0047, 0.0876], ["Si", 0.754, 0.2474, 0.0861], ["Si", 0.5055, 0.499, 0.0862], ["Si", 0.7461, 0.7508, 0.0859], ["Si", 0.1239, 0.3765, 0.038], ["Si", 0.3747, 0.1237, 0.0433], ["Si", 0.1219, 0.8679, 0.0422], ["Si", 0.38, 0.629, 0.0449], ["Si", 0.6307, 0.37, 0.043], ["Si", 0.8769, 0.1267, 0.0403], ["Si", 0.6281, 0.8884, 0.0446], ["Si", 0.8632, 0.6221, 0.041], ["Si", 0.9689, 0.2769, 0.9954], ["Si", 0.2699, 0.9753, 0.0032], ["Si", 0.9703, 0.7659, 0.0005], ["Si", 0.291, 0.4757, 0.0035], ["Si", 0.4917, 0.2593, 0.0014], ["Si", 0.7732, 0.9823, 0.9974], ["Si", 0.4841, 0.7809, 0.0055], ["Si", 0.7517, 0.4846, 0.9949], ["O", 0.7271, 0.0405, 0.9537], ["O", 0.4052, 0.3152, 0.8043], ["O", 0.2192, 0.0036, 0.6348], ["O", 0.7783, 0.2736, 0.4755], ["O", 0.8111, 0.7417, 0.6928], ["O", 0.7879, 0.2863, 0.6762], ["Sc", 0.2584, 0.4459, 0.5873], ["O", 0.2532, 0.2961, 0.6279], ["O", 0.5404, 0.2118, 0.7262], ["O", 0.1907, 0.1022, 0.7996], ["Sc", 0.1798, 0.7427, 0.6012], ["O", 0.2891, 0.5188, 0.6472], ["O", 0.0238, 0.4105, 0.474], ["O", 0.6325, 0.9396, 0.7326], ["O", 0.8457, 0.4723, 0.7389], ["O", 0.0569, 0.4322, 0.9174], ["O", 0.5403, 0.1737, 0.6338], ["O", 0.5098, 0.992, 0.9051], ["O", 0.9233, 0.4996, 0.6513], ["Sc", 0.5407, 0.3927, 0.8417], ["O", 0.369, 0.3715, 0.4444], ["O", 0.5194, 0.2199, 0.8681], ["O", 0.1885, 0.2233, 0.4678], ["O", 0.6563, 0.4242, 0.5498], ["Ta", 0.0107, 0.6106, 0.9047], ["O", 0.5632, 0.7192, 0.6495], ["O", 0.3728, 0.8721, 0.9831], ["Sc", 0.9266, 0.7268, 0.8039], ["O", 0.9926, 0.221, 0.9459], ["Ta", 0.6199, 0.6717, 0.9129], ["O", 0.3257, 0.7911, 0.5556], ["Sc", 0.439, 0.3742, 0.748], ["O", 0.5639, 0.6953, 0.7302], ["O", 0.2135, 0.0251, 0.958], ["Ta", 0.8905, 0.3441, 0.9055], ["O", 0.8592, 0.6401, 0.5659], ["O", 0.2774, 0.2686, 0.7226], ["O", 0.9488, 0.538, 0.8139], ["O", 0.0929, 0.5041, 0.7082], ["O", 0.2768, 0.0556, 0.8812], ["Sc", 0.6049, 0.2991, 0.6742], ["O", 0.3836, 0.975, 0.7032], ["O", 0.0192, 0.6938, 0.9572], ["O", 0.3129, 0.5021, 0.7267], ["O", 0.2865, 0.7459, 0.7197], ["O", 0.8809, 0.8848, 0.4467], ["Ta", 0.2184, 0.3825, 0.6819], ["O", 0.2915, 0.0484, 0.5457], ["Sc", 0.3619, 0.8983, 0.9109], ["Sc", 0.7645, 0.7605, 0.5371], ["Sc", 0.4711, 0.7906, 0.5969], ["O", 0.14, 0.9094, 0.4955], ["O", 0.0731, 0.8705, 0.5758], ["Sc", 0.972, 0.6604, 0.6872], ["O", 0.9569, 0.7347, 0.8699], ["O", 0.1222, 0.5699, 0.5846], ["Ta", 0.2254, 0.9009, 0.6816], ["O", 0.7218, 0.372, 0.8129], ["Sc", 0.1264, 0.1605, 0.7467], ["O", 0.8768, 0.8754, 0.9844], ["Ta", 0.3103, 0.9066, 0.5104], ["Ta", 0.882, 0.3899, 0.7983], ["Ta", 0.0646, 0.2683, 0.5078], ["Sc", 0.4231, 0.6189, 0.6834], ["O", 0.6837, 0.5387, 0.9528], ["O", 0.2349, 0.2795, 0.947], ["O", 0.6087, 0.5831, 0.8562], ["Sc", 0.1349, 0.9631, 0.8399], ["O", 0.0459, 0.128, 0.5565], ["Ta", 0.4987, 0.0453, 0.7394], ["O", 0.4075, 0.5098, 0.5592], ["Sc", 0.2103, 0.1382, 0.5913], ["Ta", 0.5922, 0.6555, 0.7964], ["Ta", 0.191, 0.6264, 0.7469], ["O", 0.8502, 0.9204, 0.5369], ["Ta", 0.6332, 0.0529, 0.6084], ["O", 0.1736, 0.5868, 0.8823], ["O", 0.0333, 0.0387, 0.8892], ["O", 0.6167, 0.1211, 0.447], ["O", 0.7411, 0.0515, 0.8695], ["O", 0.0313, 0.7049, 0.7472], ["O", 0.9876, 0.0856, 0.4786], ["O", 0.2644, 0.5243, 0.9559], ["O", 0.0681, 0.286, 0.6795], ["O", 0.1311, 0.6165, 0.4476], ["O", 0.8591, 0.5159, 0.8986], ["O", 0.1299, 0.994, 0.7174], ["Sc", 0.3314, 0.6695, 0.8542], ["O", 0.5381, 0.2031, 0.9576], ["O", 0.453, 0.7316, 0.8995], ["O", 0.7363, 0.7148, 0.4786], ["O", 0.932, 0.3474, 0.5483], ["O", 0.2453, 0.8291, 0.8647], ["O", 0.5238, 0.5315, 0.4728], ["O", 0.8648, 0.3843, 0.9785], ["O", 0.7408, 0.1389, 0.5745], ["O", 0.9668, 0.9071, 0.8197], ["O", 0.737, 0.2786, 0.9084], ["O", 0.4442, 0.9742, 0.4772], ["Ta", 0.6227, 0.1204, 0.9075], ["O", 0.333, 0.7729, 0.6392], ["Sc", 0.9491, 0.5056, 0.5851], ["O", 0.3126, 0.769, 0.4694], ["Ta", 0.2391, 0.4221, 0.9059], ["O", 0.46, 0.7445, 0.8112], ["O", 0.2271, 0.6186, 0.8016], ["O", 0.0986, 0.7738, 0.661], ["O", 0.5889, 0.6964, 0.5544], ["O", 0.5112, 0.4443, 0.6867], ["Ta", 0.9184, 0.375, 0.6974], ["Sc", 0.3569, 0.1664, 0.8348], ["Sc", 0.8682, 0.9307, 0.8755], ["O", 0.6857, 0.9411, 0.6498], ["O", 0.3818, 0.4701, 0.8752], ["O", 0.4037, 0.38, 0.9964], ["O", 0.7486, 0.7301, 0.7945], ["O", 0.1843, 0.3174, 0.546], ["O", 0.5327, 0.9519, 0.577], ["O", 0.5369, 0.4965, 0.7818], ["Sc", 0.7665, 0.2828, 0.5362], ["O", 0.5713, 0.7378, 0.9677], ["O", 0.9712, 0.2815, 0.7551], ["Ta", 0.5488, 0.542, 0.5311], ["O", 0.7301, 0.7863, 0.8987], ["Ta", 0.1611, 0.1478, 0.9153], ["Ta", 0.6563, 0.8014, 0.693], ["Ta", 0.0122, 0.9688, 0.5334], ["O", 0.4452, 0.0457, 0.793], ["O", 0.9381, 0.3034, 0.8502], ["O", 0.2046, 0.2721, 0.8706]]}, "definitions": "The barrier for holes is the channel's valence edge less the insulator's, and that for electrons is the insulator's conduction edge less the channel's. By our own rule, the glass's valence edge passes over one filled level for every 20 anions, which in oxides usually puts it 0.2 to 0.7 eV under the highest, and with nitrogen can put it further. Its conduction edge passes over up to as many empty levels that are spread over fewer than ten atoms.", "run_times": ["r²SCAN and HSE06 on the channel's crystal in our DFT code (8 atoms): 26 s on 16 vCPUs (Intel Xeon).", "melt, quench and vibrations of the glass with PET-MAD, 6 runs (102 atoms): 1,487 to 1,581 s each on 4 vCPUs (AMD EPYC).", "r²SCAN relaxation of the glass in our DFT code, 6 runs (102 atoms): 207 to 460 s each on 16 vCPUs (AMD EPYC).", "levels of the glass in our DFT code, once with HSE06 and twice with dielectric-dependent PBE0, 6 runs (102 atoms): 228 to 411 s each on 16 vCPUs (AMD EPYC).", "melt and quench of the insulator on the channel with PET-MAD, 10 runs (218 atoms): 449 to 1,263 s each on 16 vCPUs (AMD EPYC, Intel Xeon).", "r²SCAN relaxation of the stack in our DFT code, 10 runs (218 atoms): 136 to 573 s each on 16 vCPUs (AMD EPYC, Intel Xeon)."]}